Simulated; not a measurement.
{"formula": "Mn3Co", "space_group": "Immm", "property": "altermagnetism and spin splitting", "method": {"name": "r²SCAN", "program": "dft", "known_error": "Its classing of a given order agreed with a second analysis for all 137 antiferromagnets in our tests, so it is as sure as the calculated order and structure."}, "notes": ["These values belong to the calculated collinear order, which may well not be the real one, and another order would have others.", "The remaining notes are on the crystal's structure and ground state.", "r²SCAN puts the magnetic metals Cr, Fe and Co too low in energy beside many of their compounds, so one that has been made can seem unstable, most of all where that element is among its competing phases.", "r²SCAN can give a metal moments that are too large, or that the real one lacks, and can choose the wrong order.", "r²SCAN's large moments on Mn made several metals' volumes over 5% too large in our tests."], "values": {"is_altermagnet": false, "largest_spin_moment_within_a_sphere_μB": 3.49}, "structure": {"cell": {"a": 3.101, "b": 4.113, "c": 8.11}, "sites": [["Mn", "2a", 0, 0, 0], ["Mn", "4j", 0.5, 0, 0.2534], ["Co", "2c", 0.5, 0.5, 0]], "relaxed_in": "r²SCAN", "starting_structure": "a calculated one from the Alexandria database"}, "ground_state": {"method": "r²SCAN", "program": "dft", "energy_above_hull_meV_per_atom": 46, "magnetic_order": "antiferromagnetic"}, "notes_on_the_results": {"notes": ["In the calculated order, spins are parallel out to 2.53 Å, and opposed in all of the Mn1–Mn2 pairs at 2.57 Å and in none of the Co–Mn1 pairs at 2.58 Å. An element's sites are numbered as they come in the structure. The real crystal's pattern can be another.", "It isn't an altermagnet, since a translation takes one spin's atoms to the other's, which makes the two spins' bands the same at every k-point. None of the orders that were searched is one.", "The remaining notes are on the crystal's structure and ground state.", "The crystal's relaxation began in space group Pmmn with 8 atoms in the primitive cell, and ended within 0.03 Å of the higher symmetry of space group Immm."]}}